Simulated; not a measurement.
{"formula": "Y2RhCu", "space_group": "P4/mmm", "property": "relaxed structure and formation energy", "method": {"name": "r²SCAN", "program": "dft", "known_error": "On alloys and other crystals with few anions or none in our tests, it missed measured formation enthalpies by 0.05 eV per atom and volumes by 1.5% on average. Its competing phases and elements may have used any of our builds. Put on one zero, their energies agreed within 0.13 meV per atom in nine of ten, but about one magnetic run in fifty ended in another state."}, "notes": ["A learned potential took the relaxation's first steps, and DFT finished it. No distortion of lower symmetry was looked for, except any that an order of spins or orbitals brings, so the crystal may be unstable against one.", "The hull is built from a list of measured and predicted phases of these elements, in the same method. Most of those were relaxed by a learned potential and then loosely by DFT, which in a few left the potential's cell as it was.", "In our tests the cohesive energies of 22 transition metals missed by 0.4 eV per atom on average, and a compound carries its elements' errors in proportion.", "The states at the Fermi level are averaged over about 0.1 eV.", "The formation energy is relative to hcp Y (ferromagnetic in r²SCAN, unlike the real metal; the moments lower that metal by about 40 meV per Y atom), fcc Rh and fcc Cu."], "caution": "Some of these results are doubtful; see the notes after them.", "structure": {"cell": {"a": 4.85, "c": 3.455}, "sites": [["Y", "2e", 0, 0.5, 0.5], ["Rh", "1a", 0, 0, 0], ["Cu", "1c", 0.5, 0.5, 0]], "relaxed_in": "r²SCAN", "before_relaxation": {"source": "a calculated one from the Open Quantum Materials Database", "space_group": "P4/mmm", "cell": {"a": 4.869, "c": 3.475}, "sites": [["Y", "2e", 0, 0.5, 0.5], ["Rh", "1a", 0, 0, 0], ["Cu", "1c", 0.5, 0.5, 0]]}}, "values": {"formation_energy_eV_per_atom": -0.544, "energy_above_hull_meV_per_atom": 40, "cohesive_energy_eV_per_atom": 4.94, "band_gap_eV": 0.0, "states_at_fermi_level_per_eV_per_atom": 0.59, "unenhanced_sommerfeld_coefficient_mJ_per_K2_per_mol_of_atoms": 1.39, "density_g_per_cm3": 7.03, "volume_Å3_per_atom": 20.32, "magnetic_order": "none", "dimensions_of_bonding": 3, "is_polar": false, "nearest_neighbours_Å": {"Y–Cu": 2.98, "Y–Rh": 2.98}, "neighbours": {"Y": "4 Rh at 2.98 Å, 4 Cu at 2.98 Å and 6 Y (4 at 3.43 and 2 at 3.45 Å)", "Rh": "8 Y at 2.98 Å, 4 Cu at 3.43 Å and 2 Rh at 3.45 Å", "Cu": "8 Y at 2.98 Å, 4 Rh at 3.43 Å and 2 Cu at 3.45 Å"}, "lowest_mixture_of_other_formulas": [{"formula": "Y5Rh3", "space_group": "P4/ncc", "share_of_atoms": 0.5, "formation_energy_eV_per_atom": -0.737, "structure_is_by_analogy": true}, {"formula": "YCu2", "space_group": "Imma", "share_of_atoms": 0.375, "formation_energy_eV_per_atom": -0.244, "structure_is_from": "the Materials Project"}, {"formula": "YRh", "space_group": "Pm-3m", "share_of_atoms": 0.125, "formation_energy_eV_per_atom": -0.874, "structure_is_from": "the Materials Project"}], "energy_above_that_mixture_meV_per_atom": 25}, "notes_on_the_results": {"notes": ["The crystal lies 40 meV per atom above another structure of this formula, one from OQMD in space group P2_1/m. That structure has a formation energy of −0.583 eV per atom and 21.4 Å³ per atom, and is listed with 8 atoms in its primitive cell. On its own mesh of k-points, that structure's gap is zero in r²SCAN.", "No lower state came from starting with parallel or opposed spins."]}, "run_times": {"relaxation_and_ground_state": ["The learned potential PET-MAD, first guess at the structure, which DFT may not use (4 atoms): 13 s on 4 vCPUs (AMD EPYC).", "r²SCAN single point, 10 runs: from 6 s (4 atoms, 350 k-points, light settings) to 35 s (8 atoms, 192 k-points, spin-polarised, light settings) on 4 vCPUs (Intel Xeon), summing to 2.4 min.", "r²SCAN relaxation (4 atoms, 448 k-points, 5 steps): 12 s on 4 vCPUs (Intel Xeon).", "r²SCAN relaxation (4 atoms, 2,560 k-points, 4 steps): 22 s on 16 vCPUs (Intel Xeon).", "r²SCAN single point with band energies (4 atoms, 512 k-points, bands at 250 k-points): 14 s on 4 vCPUs (Intel Xeon).", "Together these used 18 vCPU-minutes."]}}